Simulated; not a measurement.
{"material": "amorphous B₂Ca₂O₅ on monolayer WSe₂", "family": "amorphous insulators on monolayer channels", "design": {"channel": "WSe2", "host": "B", "guest": "Ca", "share": 0.5, "nitrogen": 0}, "what": "one periodic stack of amorphous B₂Ca₂O₅ and monolayer WSe₂, with two interfaces", "formula": "Ca32W12B32H8O84Se24", "method": "A stack is periodic, with one perfect trigonal prismatic sheet of 12 formula units between the two faces of a film of the insulator. The film was melted and quenched alone by the learned potential PET-MAD, with every mass set to 25 u, and four hydrogens on each face, which extra anions balance (two H₂O in an oxide). Restraints kept it within 21 Å, the anions apart, and each hydrogen on an anion near its face. That potential, with D3's dispersion, laid the sheet on the film and set the stack's height. Then r²SCAN+rVV10 relaxed its atoms for up to about eight steps at Γ, and r²SCAN at one other k-point lined up the sheet and the film's middle by the potentials at their atoms. The insulator's edges are medians over 6 cells of the glass alone, which PET-MAD quenched and r²SCAN relaxed. They are from PBE0 with 1/ε∞ of exact exchange, in one snapshot of PET-MAD's zero-point and 300 K vibrations. The sheet is cut from the 2H crystal, as r²SCAN+rVV10 relaxes that. Its edges are the free sheet's in HSE06, each moved as spin–orbit coupling moves r²SCAN's. The code is our DFT code, but for the crystal, the spin–orbit shifts and the glass's ε∞, which are VASP's.", "check_against_measurements": {"summary": "This method failed its check, against 20 barriers for holes by photoemission on MoS₂ and WS₂ of one or more layers. A change of insulator was 1.31 eV off (root mean square), where 0.5 was allowed and predicting no change gives 1.28. The values were 1.0 eV off, and the worst, one each of TiO₂ and ZnO, 2.5 eV. Three changes of channel on silica were 0.95 eV off, against 0.57. Six conduction edges by internal photoemission were from 0.4 eV too low to 1.4 eV too high. These figures are from before hydrogen was tethered to the anions in the melt. The channel's gap, which the barrier for electrons subtracts, is unchecked, as are the density, the permittivity and the bonds.", "properties": {}}, "caveats": ["The barriers rest on the dipoles of the film's faces, which the potential and the assumed amount of hydrogen set, and the standard errors leave that out. The potential feels no long-range field, and nothing keeps a film unpolarised. So a stack's barriers are for the film's middle, between faces whose own can differ by 2 eV. An insulator that is grown on a sheet may meet it quite differently, and its screening of the sheet's gap isn't included.", "A stack has a gap if r²SCAN gives it over 0.3 eV at its one k-point. The others are averaged in, and the mean is unsound if they are the majority.", "By our own rule, a cell is partly crystallised if its cations' strongest Bragg peak is over half a perfect crystal's. Glassy ones have 0.15 to 0.4 of it, and some lie between.", "The hybrid's gaps of these glasses can miss those of real films by about 2 eV either way. Silica's is 9.9 eV against a measured 8.9 (Afanas'ev and Stesmans, 2000).", "The quick quench leaves defects in some films, such as molecules of water, or silicon with under four anions."], "this_stack": {"electron_barrier_ev": 2.169, "hole_barrier_ev": 3.313, "r2scan_gap_at_one_k_point_ev": 2.272}, "mean_of_all_stacks": {"electron_barrier_ev": 2.714, "hole_barrier_ev": 2.768, "percent_with_a_gap": 100.0}, "partly_crystallised": false, "strongest_bragg_peak_of_the_cations": 0.124, "closest_pair_across_without_hydrogen": {"atoms": "Se–B", "angstrom": 2.92}, "hydrogens_on_no_anion": 0, "oxygens_with_two_or_more_hydrogens": 0, "quench_ps": 15.6, "structure_from_learned_potential": {"lattice_angstrom": [[11.424, 0.0, 0.0], [-5.712, 9.894, 0.0], [0.0, 0.0, 26.78]], "sites_fractional": [["W", 0.1683, 0.6767, 0.055], ["Se", 0.8359, 0.3448, 0.9936], ["Se", 0.835, 0.3437, 0.118], ["W", 0.3356, 0.0111, 0.055], ["Se", 0.0015, 0.6778, 0.9935], ["Se", 0.0034, 0.6774, 0.1183], ["W", 0.1684, 0.1773, 0.0558], ["Se", 0.8357, 0.8438, 0.9941], ["Se", 0.8351, 0.8435, 0.1186], ["W", 0.335, 0.5106, 0.0553], ["Se", 0.0004, 0.176, 0.9946], ["Se", 0.002, 0.1774, 0.1181], ["W", 0.5024, 0.8433, 0.055], ["Se", 0.1681, 0.5098, 0.993], ["Se", 0.1692, 0.5113, 0.1176], ["W", 0.5022, 0.3451, 0.0552], ["Se", 0.1678, 0.0101, 0.9937], ["Se", 0.1702, 0.0112, 0.118], ["W", 0.6687, 0.6771, 0.0562], ["Se", 0.3349, 0.3434, 0.9932], ["Se", 0.3353, 0.3449, 0.1172], ["W", 0.8347, 0.0098, 0.0563], ["Se", 0.5027, 0.6764, 0.9934], ["Se", 0.5008, 0.6773, 0.1178], ["W", 0.6692, 0.1778, 0.0554], ["Se", 0.3356, 0.8439, 0.9928], ["Se", 0.3359, 0.8438, 0.1159], ["W", 0.8358, 0.5112, 0.0561], ["Se", 0.5029, 0.1782, 0.9929], ["Se", 0.5019, 0.1787, 0.1166], ["W", 0.002, 0.8438, 0.0563], ["Se", 0.6699, 0.5119, 0.994], ["Se", 0.6676, 0.5097, 0.118], ["W", 0.002, 0.3442, 0.0558], ["Se", 0.6697, 0.0108, 0.9934], ["Se", 0.6667, 0.0099, 0.1176], ["O", 0.7918, 0.4724, 0.7418], ["O", 0.7024, 0.9268, 0.5379], ["O", 0.8984, 0.9458, 0.4959], ["O", 0.5552, 0.2456, 0.6997], ["O", 0.5724, 0.5834, 0.3047], ["B", 0.7191, 0.7135, 0.4112], ["O", 0.3632, 0.9061, 0.7941], ["B", 0.6915, 0.4018, 0.8545], ["O", 0.8151, 0.4031, 0.8452], ["O", 0.4473, 0.7347, 0.7445], ["Ca", 0.1081, 0.6647, 0.2611], ["Ca", 0.9739, 0.6427, 0.3774], ["B", 0.0442, 0.0729, 0.6793], ["O", 0.4226, 0.3688, 0.8374], ["O", 0.1663, 0.4823, 0.2494], ["O", 0.6595, 0.7979, 0.4058], ["B", 0.0272, 0.974, 0.5188], ["O", 0.4112, 0.5871, 0.645], ["B", 0.2824, 0.7577, 0.3719], ["O", 0.761, 0.6597, 0.7229], ["O", 0.9125, 0.036, 0.6703], ["Ca", 0.2819, 0.2132, 0.4916], ["Ca", 0.5768, 0.3751, 0.2837], ["O", 0.0458, 0.004, 0.5674], ["O", 0.7763, 0.7118, 0.6061], ["O", 0.971, 0.8575, 0.844], ["O", 0.7952, 0.2457, 0.3303], ["O", 0.4947, 0.1825, 0.5865], ["Ca", 0.7023, 0.2528, 0.7665], ["B", 0.5184, 0.1472, 0.453], ["O", 0.0743, 0.3431, 0.4054], ["B", 0.2282, 0.8407, 0.7977], ["Ca", 0.3131, 0.1708, 0.3663], ["O", 0.5546, 0.4172, 0.5885], ["O", 0.1474, 0.301, 0.8889], ["O", 0.1272, 0.8856, 0.3826], ["B", 0.4696, 0.2955, 0.7132], ["O", 0.0166, 0.2828, 0.7929], ["O", 0.2495, 0.3952, 0.4636], ["B", 0.4998, 0.1005, 0.6983], ["B", 0.0495, 0.0014, 0.8429], ["O", 0.7587, 0.1891, 0.5648], ["Ca", 0.9969, 0.9652, 0.4141], ["O", 0.1492, 0.8071, 0.7552], ["Ca", 0.6664, 0.5985, 0.5342], ["O", 0.0005, 0.2329, 0.2447], ["Ca", 0.224, 0.0278, 0.7403], ["O", 0.4748, 0.0418, 0.4847], ["O", 0.2581, 0.8584, 0.2262], ["O", 0.578, 0.0549, 0.7177], ["O", 0.3173, 0.672, 0.4942], ["B", 0.8101, 0.995, 0.5095], ["Ca", 0.2829, 0.361, 0.6337], ["O", 0.5728, 0.7352, 0.8152], ["Ca", 0.8007, 0.7093, 0.2907], ["O", 0.0409, 0.0623, 0.8863], ["O", 0.3238, 0.2412, 0.5767], ["B", 0.903, 0.1898, 0.8178], ["B", 0.5094, 0.3527, 0.8017], ["B", 0.3532, 0.6359, 0.6154], ["Ca", 0.8464, 0.2214, 0.4132], ["Ca", 0.4926, 0.739, 0.2935], ["O", 0.474, 0.0372, 0.2138], ["O", 0.5869, 0.2988, 0.8257], ["O", 0.371, 0.0248, 0.6817], ["B", 0.465, 0.67, 0.7829], ["B", 0.1617, 0.3082, 0.428], ["Ca", 0.5369, 0.0082, 0.5575], ["Ca", 0.3188, 0.805, 0.7076], ["Ca", 0.2422, 0.0173, 0.6065], ["O", 0.2979, 0.8728, 0.5618], ["O", 0.4505, 0.8191, 0.2264], ["O", 0.8295, 0.7417, 0.3841], ["Ca", 0.6395, 0.4073, 0.4136], ["O", 0.8399, 0.5112, 0.654], ["Ca", 0.9188, 0.1954, 0.7168], ["B", 0.4606, 0.2818, 0.584], ["Ca", 0.1157, 0.5037, 0.4664], ["O", 0.089, 0.9825, 0.6729], ["O", 0.1815, 0.6578, 0.4037], ["B", 0.8407, 0.3849, 0.3294], ["Ca", 0.5449, 0.0652, 0.3519], ["O", 0.9018, 0.5014, 0.4449], ["O", 0.3791, 0.8742, 0.3926], ["Ca", 0.1734, 0.4942, 0.3413], ["B", 0.8438, 0.4367, 0.4878], ["O", 0.1168, 0.0701, 0.8028], ["Ca", 0.2991, 0.0732, 0.2499], ["O", 0.0259, 0.7765, 0.3055], ["B", 0.9349, 0.5223, 0.8377], ["O", 0.9288, 0.6406, 0.8391], ["O", 0.132, 0.2055, 0.6971], ["O", 0.3925, 0.5569, 0.3565], ["O", 0.6086, 0.4885, 0.778], ["O", 0.4721, 0.3983, 0.3613], ["B", 0.0273, 0.7745, 0.8413], ["Ca", 0.2747, 0.8601, 0.4675], ["B", 0.262, 0.7955, 0.6034], ["O", 0.1619, 0.8227, 0.8442], ["B", 0.4786, 0.5113, 0.3412], ["Ca", 0.2227, 0.2996, 0.7846], ["O", 0.3887, 0.2948, 0.2345], ["O", 0.7572, 0.4351, 0.3428], ["Ca", 0.8358, 0.9198, 0.6007], ["O", 0.0519, 0.5254, 0.8275], ["B", 0.0317, 0.1775, 0.8831], ["Ca", 0.8412, 0.0797, 0.2973], ["O", 0.6757, 0.4898, 0.8808], ["Ca", 0.5685, 0.9281, 0.7881], ["O", 0.9749, 0.4788, 0.3208], ["O", 0.6378, 0.1964, 0.4262], ["O", 0.3653, 0.5348, 0.7934], ["O", 0.2766, 0.5607, 0.5738], ["O", 0.1372, 0.0203, 0.3131], ["Ca", 0.4478, 0.618, 0.4398], ["B", 0.7214, 0.543, 0.7461], ["O", 0.416, 0.2608, 0.7623], ["O", 0.6347, 0.9269, 0.3404], ["B", 0.3906, 0.8928, 0.2222], ["O", 0.7575, 0.8724, 0.2594], ["Ca", 0.7232, 0.6744, 0.8358], ["O", 0.439, 0.3693, 0.6845], ["O", 0.3603, 0.7605, 0.623], ["O", 0.9106, 0.1648, 0.8684], ["O", 0.1193, 0.9729, 0.4872], ["O", 0.7844, 0.1178, 0.7925], ["Ca", 0.7191, 0.3531, 0.5958], ["B", 0.1006, 0.8959, 0.3325], ["B", 0.8319, 0.2192, 0.524], ["B", 0.8351, 0.4428, 0.6951], ["O", 0.4748, 0.6117, 0.5256], ["O", 0.8564, 0.1302, 0.4949], ["O", 0.159, 0.1897, 0.4184], ["O", 0.6517, 0.6082, 0.4434], ["O", 0.1611, 0.775, 0.6346], ["Ca", 0.6054, 0.5798, 0.6559], ["Ca", 0.9481, 0.7374, 0.6629], ["B", 0.3613, 0.6178, 0.5302], ["O", 0.2775, 0.7212, 0.3225], ["O", 0.8978, 0.3478, 0.5013], ["B", 0.7109, 0.9166, 0.3768], ["O", 0.4418, 0.2095, 0.4434], ["O", 0.8395, 0.0223, 0.3838], ["O", 0.4486, 0.1559, 0.312], ["O", 0.7816, 0.5413, 0.2408], ["O", 0.8536, 0.3359, 0.698], ["B", 0.0822, 0.3575, 0.2447], ["O", 0.7526, 0.4459, 0.5158], ["H", 0.7471, 0.8699, 0.2236], ["H", 0.5672, 0.0625, 0.2101], ["H", 0.3673, 0.3483, 0.2128], ["H", 0.7696, 0.5429, 0.2053], ["H", 0.1275, 0.3739, 0.8882], ["H", 0.4669, 0.3887, 0.8697], ["H", 0.4025, 0.5044, 0.82], ["H", 0.0418, 0.4385, 0.8167]]}, "structure_after_r2scan": {"lattice_angstrom": [[11.424, 0.0, 0.0], [-5.712, 9.894, 0.0], [0.0, 0.0, 26.78]], "sites_fractional": [["W", 0.2018, 0.704, 0.0537], ["Se", 0.8684, 0.3716, 0.9921], ["Se", 0.8684, 0.3705, 0.117], ["W", 0.3688, 0.0382, 0.0535], ["Se", 0.0342, 0.7044, 0.9921], ["Se", 0.0368, 0.7044, 0.1171], ["W", 0.2016, 0.2035, 0.054], ["Se", 0.8678, 0.87, 0.9929], ["Se", 0.8683, 0.87, 0.1175], ["W", 0.3683, 0.5381, 0.0537], ["Se", 0.0325, 0.2021, 0.9933], ["Se", 0.0358, 0.2043, 0.1168], ["W", 0.5353, 0.8703, 0.0539], ["Se", 0.2009, 0.5367, 0.9914], ["Se", 0.2027, 0.5386, 0.1166], ["W", 0.5355, 0.3711, 0.0539], ["Se", 0.2009, 0.0367, 0.9916], ["Se", 0.2034, 0.0383, 0.1168], ["W", 0.7012, 0.7036, 0.0551], ["Se", 0.3684, 0.3706, 0.9914], ["Se", 0.3681, 0.3717, 0.1155], ["W", 0.8671, 0.0364, 0.0552], ["Se", 0.5363, 0.704, 0.9916], ["Se", 0.5337, 0.7039, 0.1169], ["W", 0.7015, 0.2041, 0.0543], ["Se", 0.3689, 0.8708, 0.9912], ["Se", 0.3687, 0.8715, 0.115], ["W", 0.8687, 0.538, 0.0549], ["Se", 0.5364, 0.2053, 0.9913], ["Se", 0.5346, 0.2043, 0.1163], ["W", 0.0356, 0.871, 0.0548], ["Se", 0.7032, 0.539, 0.9925], ["Se", 0.7007, 0.5363, 0.1172], ["W", 0.0352, 0.3713, 0.0545], ["Se", 0.7024, 0.0376, 0.992], ["Se", 0.7, 0.0367, 0.117], ["O", 0.7631, 0.4492, 0.745], ["O", 0.6972, 0.9418, 0.5434], ["O", 0.8931, 0.9542, 0.5044], ["O", 0.5291, 0.2185, 0.7049], ["O", 0.5945, 0.5952, 0.3027], ["B", 0.7357, 0.7283, 0.4124], ["O", 0.3067, 0.869, 0.7857], ["B", 0.6369, 0.3627, 0.8567], ["O", 0.7622, 0.3646, 0.8502], ["O", 0.4081, 0.707, 0.7401], ["Ca", 0.0994, 0.6717, 0.2592], ["Ca", 0.995, 0.6647, 0.3806], ["B", 0.0191, 0.0474, 0.6859], ["O", 0.3803, 0.342, 0.8343], ["O", 0.1632, 0.4916, 0.25], ["O", 0.6746, 0.8106, 0.406], ["B", 0.0254, 0.9985, 0.5281], ["O", 0.355, 0.5421, 0.6408], ["B", 0.3042, 0.7804, 0.3695], ["O", 0.7206, 0.6261, 0.7204], ["O", 0.8809, 0.982, 0.6808], ["Ca", 0.2968, 0.2347, 0.4924], ["Ca", 0.6004, 0.3895, 0.2853], ["O", 0.0348, 0.0223, 0.5775], ["O", 0.7603, 0.6975, 0.6093], ["O", 0.9295, 0.8228, 0.8429], ["O", 0.8168, 0.264, 0.332], ["O", 0.497, 0.1852, 0.5922], ["Ca", 0.6761, 0.2312, 0.7714], ["B", 0.5349, 0.1629, 0.4539], ["O", 0.0902, 0.3619, 0.4046], ["B", 0.1703, 0.7923, 0.7903], ["Ca", 0.3279, 0.1806, 0.3676], ["O", 0.5518, 0.4165, 0.5864], ["O", 0.1198, 0.2696, 0.8808], ["O", 0.1454, 0.9191, 0.3856], ["B", 0.4412, 0.2691, 0.7118], ["O", 0.9611, 0.2368, 0.7955], ["O", 0.2704, 0.4156, 0.4605], ["B", 0.4837, 0.0759, 0.6997], ["B", 0.014, 0.9666, 0.8412], ["O", 0.7664, 0.2098, 0.5655], ["Ca", 0.0075, 0.9812, 0.4218], ["O", 0.0931, 0.7608, 0.7477], ["Ca", 0.6711, 0.5998, 0.534], ["O", 0.0021, 0.2423, 0.2408], ["Ca", 0.2141, 0.0015, 0.7442], ["O", 0.4927, 0.0577, 0.4858], ["O", 0.2643, 0.8604, 0.2234], ["O", 0.569, 0.0375, 0.7191], ["O", 0.3438, 0.6951, 0.4895], ["B", 0.8055, 0.0058, 0.5148], ["Ca", 0.2381, 0.3158, 0.6375], ["O", 0.5258, 0.6985, 0.8118], ["Ca", 0.8232, 0.7289, 0.2925], ["O", 0.0106, 0.0307, 0.8844], ["O", 0.3211, 0.236, 0.5783], ["B", 0.8539, 0.1488, 0.8245], ["B", 0.4674, 0.3232, 0.7998], ["B", 0.3158, 0.6048, 0.6087], ["Ca", 0.8621, 0.2335, 0.4146], ["Ca", 0.5114, 0.7509, 0.2886], ["O", 0.4963, 0.0119, 0.2317], ["O", 0.5382, 0.2633, 0.8248], ["O", 0.3573, 0.9957, 0.6818], ["B", 0.4226, 0.6365, 0.7773], ["B", 0.1782, 0.3264, 0.4263], ["Ca", 0.5416, 0.0234, 0.5603], ["Ca", 0.2709, 0.7635, 0.7014], ["Ca", 0.2313, 0.0091, 0.6066], ["O", 0.3, 0.8742, 0.5608], ["O", 0.4257, 0.7782, 0.2194], ["O", 0.8491, 0.7604, 0.3866], ["Ca", 0.651, 0.4194, 0.4143], ["O", 0.8514, 0.5017, 0.6608], ["Ca", 0.8551, 0.1373, 0.7209], ["B", 0.458, 0.2802, 0.5864], ["Ca", 0.1341, 0.5236, 0.4665], ["O", 0.0892, 0.981, 0.6771], ["O", 0.2047, 0.6816, 0.4027], ["B", 0.8603, 0.403, 0.3325], ["Ca", 0.5681, 0.082, 0.3492], ["O", 0.9327, 0.5377, 0.4513], ["O", 0.3987, 0.8999, 0.3897], ["Ca", 0.1936, 0.5173, 0.3397], ["B", 0.8624, 0.4576, 0.4899], ["O", 0.0826, 0.0322, 0.8007], ["Ca", 0.3328, 0.0817, 0.2502], ["O", 0.045, 0.7971, 0.3101], ["B", 0.8802, 0.4822, 0.8393], ["O", 0.8749, 0.6012, 0.8414], ["O", 0.0864, 0.184, 0.7008], ["O", 0.4138, 0.5761, 0.3528], ["O", 0.5731, 0.4588, 0.7778], ["O", 0.4879, 0.414, 0.3611], ["B", 0.9773, 0.7338, 0.8396], ["Ca", 0.3025, 0.87, 0.4658], ["B", 0.2455, 0.7856, 0.5992], ["O", 0.1103, 0.774, 0.8374], ["B", 0.4978, 0.5266, 0.339], ["Ca", 0.1718, 0.2629, 0.7845], ["O", 0.4368, 0.2999, 0.2267], ["O", 0.7744, 0.4506, 0.3459], ["Ca", 0.8169, 0.9049, 0.6041], ["O", 0.9937, 0.483, 0.8249], ["B", 0.0016, 0.1459, 0.8826], ["Ca", 0.8596, 0.0956, 0.2979], ["O", 0.6174, 0.4495, 0.882], ["Ca", 0.5172, 0.8925, 0.7893], ["O", 0.9931, 0.4997, 0.3254], ["O", 0.6528, 0.2117, 0.4261], ["O", 0.3246, 0.4992, 0.7846], ["O", 0.2661, 0.5532, 0.561], ["O", 0.1681, 0.0405, 0.31], ["Ca", 0.4656, 0.6304, 0.4369], ["B", 0.6867, 0.5139, 0.7458], ["O", 0.3762, 0.2369, 0.7592], ["O", 0.6525, 0.9366, 0.3385], ["B", 0.3879, 0.8703, 0.2238], ["O", 0.7772, 0.8894, 0.259], ["Ca", 0.6734, 0.6393, 0.8382], ["O", 0.418, 0.3413, 0.6794], ["O", 0.323, 0.7275, 0.6201], ["O", 0.8763, 0.132, 0.8746], ["O", 0.1242, 0.0095, 0.4975], ["O", 0.73, 0.0766, 0.803], ["Ca", 0.7235, 0.3681, 0.5969], ["B", 0.1219, 0.9203, 0.3342], ["B", 0.8367, 0.2343, 0.5241], ["B", 0.8244, 0.4248, 0.7015], ["O", 0.4879, 0.6242, 0.5259], ["O", 0.854, 0.1383, 0.4966], ["O", 0.1719, 0.2054, 0.4179], ["O", 0.6672, 0.6213, 0.4439], ["O", 0.1407, 0.7695, 0.6276], ["Ca", 0.569, 0.5632, 0.6528], ["Ca", 0.9289, 0.7253, 0.6704], ["B", 0.3734, 0.6289, 0.5256], ["O", 0.2987, 0.7421, 0.3207], ["O", 0.9082, 0.3604, 0.4998], ["B", 0.7264, 0.9287, 0.3763], ["O", 0.4574, 0.2253, 0.4459], ["O", 0.8535, 0.036, 0.3852], ["O", 0.4728, 0.1786, 0.3146], ["O", 0.8486, 0.5814, 0.243], ["O", 0.8348, 0.3132, 0.7067], ["B", 0.082, 0.3674, 0.2434], ["O", 0.763, 0.4569, 0.5164], ["H", 0.7911, 0.8947, 0.2233], ["H", 0.5796, 0.0234, 0.218], ["H", 0.4138, 0.3501, 0.204], ["H", 0.825, 0.5678, 0.2081], ["H", 0.1008, 0.343, 0.8824], ["H", 0.4258, 0.3654, 0.8666], ["H", 0.3622, 0.4676, 0.811], ["H", 0.9829, 0.3944, 0.8161]]}, "definitions": "The barrier for holes is the channel's valence edge less the insulator's, and that for electrons is the insulator's conduction edge less the channel's. By our own rule, the glass's valence edge passes over one filled level for every 20 anions, which in oxides usually puts it 0.2 to 0.7 eV under the highest, and with nitrogen can put it further. Its conduction edge passes over up to as many empty levels that are spread over fewer than ten atoms.", "run_times": ["r²SCAN and HSE06 on the channel in our DFT code, 2 runs (3 to 12 atoms): 24 to 45 s each on 16 vCPUs (AMD EPYC, Intel Xeon).", "melt, quench and vibrations of the glass with PET-MAD, 6 runs (126 atoms): 2,785 to 2,914 s each on 4 vCPUs (AMD EPYC).", "r²SCAN relaxation of the glass in our DFT code, 6 runs (126 atoms): 351 to 1,269 s each on 16 vCPUs (AMD EPYC).", "levels of the glass in our DFT code, once with HSE06 and twice with dielectric-dependent PBE0, 6 runs (126 atoms): 346 to 601 s each on 16 vCPUs (AMD EPYC, Intel Xeon).", "melt and quench of the film with PET-MAD, 16 runs (156 atoms): 1,121 to 3,226 s each on 4 vCPUs (AMD EPYC, Intel Xeon).", "relaxation of the sheet on the film with PET-MAD and D3, 16 runs (192 atoms): 488 to 885 s each on 4 vCPUs (AMD EPYC).", "r²SCAN+rVV10 relaxation of the stack in our DFT code, 16 runs (192 atoms): 88 to 141 s each on 16 vCPUs (AMD EPYC)."]}